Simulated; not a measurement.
{"formula": "HgZnTe2", "space_group": "P-4m2", "property": "point defect", "of": {"defect": "Te on Zn's site"}, "method": {"name": "HSE06 supercell at one k-point, with the atoms held where r²SCAN+rVV10 left them after a search in PBEsol, and corrected for its size", "program": "VASP 6.6.1, with our DFT code for the band gap and the permittivities, and pydefect 0.10.1 for the correction"}, "notes": ["Only the nearest neighbours are listed, so longer bonds may be left out.", "The remaining notes are on the crystal's structure and ground state.", "The ground state's two gaps alone don't show whether spin–orbit coupling has inverted the bands.", "Without spin–orbit coupling, a narrow gap in r²SCAN+rVV10 of a compound of Sb, Te, Hg or Tl can be too wide as well as too narrow.", "With spin–orbit coupling a gap in r²SCAN+rVV10 is usually too narrow, unless the bands are inverted, so it needn't be nearer the real one than the gap without."], "caution": "Some of these results are doubtful; see the notes after them.", "values": {"host_band_gap_eV": 0.97, "stable_charges": [2, 1, 0], "further_charges_may_be_stable": true, "transition_levels": [{"charges": "+2/+1", "above_valence_band_eV": 0.07, "below_conduction_band_eV": 0.9}, {"charges": "+1/0", "above_valence_band_eV": 0.24, "below_conduction_band_eV": 0.73}]}, "structure": {"cell": {"a": 4.439, "c": 6.341}, "sites": [["Hg", "1a", 0, 0, 0], ["Zn", "1c", 0.5, 0.5, 0.5], ["Te", "2g", 0, 0.5, 0.2717]], "relaxed_in": "r²SCAN+rVV10", "starting_structure": "a calculated one from the Materials Project"}, "ground_state": {"method": "r²SCAN+rVV10", "program": "our DFT code", "energy_above_hull_meV_per_atom": 11, "magnetic_order": "none"}, "notes_on_the_results": {"notes": ["Charges from +4 to 0 were calculated, in a supercell of 48 atoms whose images lie 11.8 Å apart. There, at one mean-value k-point, away from Γ, VASP relaxed 17 defect structures with PBEsol, and then, with r²SCAN+rVV10, the best at each charge that the defect held. A relaxation stops, often at its first step in the second functional, once it is predicted to gain under 4 meV more in the first or 8 meV in the second, and that gain is counted. One that runs out of steps may have up to 50 meV left. The size correction (after Kumagai and Oba) uses a static permittivity of 14.2 to 17.1 by axis. Across a direct gap of only 0.54 eV that permittivity may be too large, and so the correction too small.", "VASP then ran HSE06 on three of the defect's structures and on the perfect cell, with the atoms held. Those are the states that were stable in r²SCAN or might become so, and the hybrid hasn't tested any other charge. The valence-band top is the perfect cell's highest level, moved by r²SCAN's step from its k-point to the true top, and the gap of 1.0 eV is HSE06's by our DFT code. These values leave out spin–orbit coupling, which narrows the ground state's gap by 0.25 eV.", "As the Fermi level rises through the gap, the defect's charge goes from +2 to +1, then 0. (+2/+1) lies 0.07 eV above the valence-band top and 0.90 eV below the conduction-band bottom. (+1/0) lies 0.24 eV above the valence-band top and 0.73 eV below the conduction-band bottom. No negative state was found to be stable in the gap.", "Counting from the valence-band top, the study from r²SCAN+rVV10's energies, in the same gap, has (+2/+1) at 0.01 eV; (+1/0) at 0.25 eV.", "At a charge of +2, it has 4 Te at 2.92 to 2.97 Å, where Zn had 4 Te at 2.65 Å. At a charge of +1, with one unpaired electron and 80% of the atoms' spin on two Te, it has 4 Te at 2.85 to 3.34 Å, where Zn had 4 Te at 2.65 Å, and lies 0.7 Å off the site. At a charge of 0, it has 3 Te at 2.84 to 2.96 Å, where Zn had 4 Te at 2.65 Å (of which 1 Te is now 3.62 Å away), and lies 1.0 Å off the site.", "No run was made at a negative charge, since the search stops where PBEsol shows no level of the defect's own for more electrons, so such a state isn't ruled out. That near the valence-band top, and at so high a charge, (+2/+1) may not lie in the gap at all, given the error of the correction for the cell's size.", "The charge +1 is stable by only 0.08 eV, which is within this method's error, so it may not be stable at all.", "The remaining notes are on the crystal's structure and ground state.", "Another structure of this formula, one built by analogy in space group I-42d, lies 8 meV per atom below the crystal."], "on_the_method": {"known_error": "This sort of defect wasn't checked systematically, but donors' levels deeper than 0.1 eV were 0.3 eV from measured ones on average, and anion vacancies' 0.5 eV."}}, "run_times": {"this_property": ["Our DFT code, r²SCAN single point, 2 runs (4 atoms): 7 s (72 k-points) and 8 s (294 k-points) on 4 vCPUs (AMD EPYC).", "Our DFT code, r²SCAN single point with band energies, 2 runs (4 atoms, 245 k-points): 7 s (bands at 3 k-points) and 15 s (bands at 100 k-points) on 4 vCPUs (AMD EPYC).", "Our DFT code, HSE06 single point (4 atoms, 108 k-points): 26 s on 16 vCPUs (Intel Xeon).", "Our DFT code, r²SCAN single point with band energies (4 atoms, 245 k-points, bands at 4 k-points): 8 s on 4 vCPUs (Intel Xeon).", "Our DFT code, r²SCAN DFPT Γ-point phonons, permittivity and Born charges with their ground state (4 atoms, 294 k-points, further k-points of its own for the field's response): 88 s on 16 vCPUs (Intel Xeon).", "pydefect, finite-size charge corrections, 17 runs: 2 to 4 s each on 4 vCPUs, summing to 50 s.", "Its runs, timed or not, include those on the perfect crystal, and the semilocal search for the defect's structures."]}}